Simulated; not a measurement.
{"formula": "Rb2IClF6", "space_group": "P1", "property": "refractive index and optical absorption", "method": {"name": "r²SCAN by independent particles, moved to HSE06's gap, without excitons, local fields, phonons or spin–orbit coupling", "program": "dft", "known_error": "In our tests on 54 crystals with direct gaps over 1.2 eV, it missed the refractive index measured below the gap by 3% on average, while Abbe numbers were about a quarter too high, and absorption near the edge was often only half the measured."}, "notes": ["If p, d or f levels of I form a band edge, spin–orbit coupling mixes them, which can brighten a weak or forbidden transition, though not one that parity forbids, and can shrink the spread between polarisations.", "The onsets rest on HSE06's gap, which is too narrow in such halides, and leave out excitons, which lower a real edge and so take back part of that error. In our tests on five, that gap lay from 1.5 eV under the measured edge of absorption to 0.3 above it.", "Coordinates of k are in the reciprocal axes of the conventional cell.", "The remaining notes are on the crystal's structure and ground state.", "The gap of a halide in r²SCAN is typically 25 to 35% too narrow, by our tests.", "With spin–orbit coupling a gap in r²SCAN is usually too narrow, so it needn't be nearer the real one than the gap without."], "caution": "Some of these results are doubtful; see the notes after them.", "structure": {"cell": {"a": 4.863, "b": 7.089, "c": 7.684, "alpha": 63.48, "beta": 60.74, "gamma": 77.68}, "sites": [["Rb", "1a", 0, 0, 0], ["Rb", "1a", 0.3678, 0.5754, 0.7111], ["I", "1a", 0.217, 0.2779, 0.3635], ["Cl", "1a", 0.7666, 0.9048, 0.7212], ["F", "1a", 0.1073, 0.2325, 0.1639], ["F", "1a", -0.065, 0.3532, 0.6482], ["F", "1a", 0.1033, 0.572, 0.2372], ["F", "1a", 0.474, 1.016, 0.375], ["F", "1a", 0.5768, 0.3803, 0.0856], ["F", "1a", 0.5071, 0.3539, 0.4272]], "relaxed_in": "r²SCAN", "starting_structure": "a calculated one from the Alexandria database"}, "values": {"refractive_index_at_long_wavelengths": 1.61, "electronic_permittivity": 2.59, "refractive_index_at_589_nm": 1.64, "refractive_index_at_589_nm_by_polarisation": {"at 25° from a": 1.6, "at 27° from c": 1.63, "at 45° from b": 1.69}, "birefringence_at_long_wavelengths": 0.072, "birefringence_at_589_nm": 0.095, "abbe_number": 27, "onset_of_direct_absorption_at_1_per_μm_eV": 4.7, "onset_above_band_gap_eV": 0.02, "onset_of_direct_absorption_at_10_per_μm_eV": 4.74, "direct_absorption_at_589_nm_per_μm": 0, "efficiency_of_an_ideal_solar_cell_0.5_μm_thick_by_direct_absorption_percent": 0.0}, "ground_state": {"method": "r²SCAN", "program": "dft", "energy_above_hull_meV_per_atom": 19, "magnetic_order": "none"}, "notes_on_the_results": {"notes": ["Every transition is moved up by 0.82 eV, which makes the least direct gap 4.70 eV, as in HSE06. The band gap in HSE06 is 4.67 eV, and without phonons nothing is absorbed between the two.", "The transition across r²SCAN's least direct gap, at the zone-boundary point k = (0.5, 0, 0), is weak: its Kane energy 2|p|²/m is 0.44 eV, as a mean over polarisations. The first transition at that point whose mean Kane energy is 1 eV or more lies 2.69 eV higher. But absorption is strong just above that gap, so the transition across the least direct gap doesn't describe the edge.", "Some polarisation reaches 1 per μm at 4.70 eV, and at 4.94 eV all of them do, a spread of 0.24 eV. The first polarisation lies at 45° from a and the last at 40° from b, 89° apart.", "Up to 12 eV, the mean ε₂, smoothed by 0.1 eV, has 6 peaks, of which the lowest in energy and the most prominent are 3.5 at 5.2 eV, 1.5 at 6.1 eV, 3.1 at 7.4 eV and 3.0 at 9.3 eV.", "Spin–orbit coupling, which is left out, narrows the least direct gap by 0.37 eV, and may move the onsets by as much.", "The remaining notes are on the crystal's structure and ground state.", "The crystal's relaxation moved far from the starting structure."]}, "run_times": {"this_property": ["HSE06 single point with band energies (10 atoms, 36 k-points, bands at 7 k-points): 30 s on 16 vCPUs (Intel Xeon).", "r²SCAN single point with independent-particle optics (10 atoms, 96 k-points, 48-point k-mesh for the optics, 82 bands, k·p interpolation between the k-points): 69 s on 4 vCPUs (Intel Xeon).", "r²SCAN single point with independent-particle optics (10 atoms, 96 k-points, 1 k-point for the optics, 22 empty bands): 46 s on 4 vCPUs (Intel Xeon).", "Together these used 16 vCPU-minutes."]}}